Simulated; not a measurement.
{"material": "amorphous SiO₂/largely crystalline HfO₂ with an oxide layer of 75% P and 25% Y", "family": "dipole layers between amorphous silica and largely crystalline hafnia", "design": {"dopant": "P", "codopant": "Y", "share": 25}, "added_cations_1e14_per_cm2": {"P": 5.44, "Y": 1.81}, "method": "Learned potentials made this structure. NEP89 quenched the two films, and PET-MAD relaxed them, and then, with every mass set to 25 u, melted the middle of the stack at 5000 K, held it at 3200 K for 4.5 ps, cooled it to 1400 K in 9 ps and then to 100 K, and relaxed it. r²SCAN at 500 eV (PAW, Γ point, dipole correction) then relaxed it for up to 12 steps, towards 0.12 eV/Å. Atoms tagged 0 stayed where the potentials put them, and those tagged 2 moved as one body. The undoped stacks' and crystalline oxides' values were calculated beforehand in the DFT code, with the same PAW files. A threshold shift is the vacuum step of a blank, which is the same stack with a layer of HfO₂, less this stack's. Each film's order is measured by the strongest Bragg peak of its outermost 12 cations, which is 1 in a perfect crystal. With only that many atoms, even a glass has a sizeable peak by chance. They are mostly atoms that are held during the melt, so either film can be less ordered nearer the layer. A cell counts only if a chain of bonds to oxygen joins the silica to the hafnia. By our own rule, a bond is within 1.25 times the sum of two covalent radii, or 3.1 Å for Ag, Cd, Hg, Tl, Pb, Bi and Po. This test wasn't applied to the blank's cells, or to those of the check against measurements. In trials with P alone, no chain of bonds joined the silica to the hafnia in 3 of 16 cells. The shift of such a cell is that of two separate faces with the oxide between them, and not of a bonded gate stack.", "check_against_measurements": "This method missed its check: for six elements, differences between mean shifts were 0.32 V off, where 0.25 was allowed and predicting no change gives 0.44. That supports a large change's direction, and not its size. The other quantities are unchecked. No measured shift was compared for P. Measured with Y alone, in other stacks: −0.14 V for 0.1 nm of its oxide, and −0.22 V for 0.7 nm (Zheng et al., IEEE Transactions on Electron Devices, 2022).", "limits": "There is no silicon channel, gate metal or fixed charge, and the layer was put at the interface by hand. The potentials have no explicit long-range electrostatics. PET-MAD's energies favour large dipoles more than r²SCAN's do, so it probably exaggerates differences between layers. The slab's free faces can set its gap. The melt's height is fixed by an assumed volume for each oxide, which the added thickness mostly repeats.", "zero_of_the_shifts": "The blank only adds HfO₂ to HfO₂, which should shift nothing, yet its vacuum step lies 0.26 ± 0.05 V from that of the stack with no layer, for an unknown cause. So the zero of these shifts is unsure by about that much, and those from the blank were mostly more negative than the measured ones.", "threshold_shift_of_all_cells_V": {"mean": -0.42, "standard_error": 0.111, "cells": 114, "mean_from_the_stack_with_no_layer": -0.139}, "r2SCAN": {"vacuum_step_hafnia_less_silica_eV": -2.787, "slab_gap_eV": 3.412, "highest_filled_state_shares": {"O": 0.93, "Si": 0.0, "Hf": 0.01, "P": 0.06, "Y": 0.01}, "lowest_empty_state_shares": {"O": 0.39, "Si": 0.0, "Hf": 0.61, "P": 0.0, "Y": 0.0}, "threshold_shift_V": 1.198, "largest_force_left_eV_per_angstrom": 0.091, "dopants": {"P": {"effective_coordination_number": 3.83, "oxygen_bond_angstrom": 1.537, "share_of_its_oxygens_on_Si": 0.18, "share_of_its_oxygens_on_Hf": 0.41}, "Y": {"effective_coordination_number": 5.02, "oxygen_bond_angstrom": 2.216, "share_of_its_oxygens_on_Si": 0.2, "share_of_its_oxygens_on_Hf": 0.4}}, "strongest_Bragg_peak_of_the_outermost": {"Hf": 1.0, "Si": 0.57}, "fewest_bonds_to_cut_to_part_the_films": 4, "Si_O_Si_bridges": 45, "oxygens_on_one_Si": 6, "O_O_bonds": 0}, "structure_from_the_learned_potentials": {"cell_angstrom": [10.5, 10.5, 30.0], "elements": "O Si O O Si O O O O O O O Si Si O O Si Si O O Si O O O O O O Si Si O Si Si O Si Si Si O Si O O O Si Si O O O O O Si Si O O Si Si O O O O O O Si O O O O Si O O O O Si O O O O Hf O O Hf O O O O O O O Hf O O O O O O Hf O O O O Hf O O O Hf Hf O O Hf Hf O O O O O O O O Hf O Hf O Hf Hf O Hf O Hf O Hf O Hf Hf O Hf O O Hf O Hf Hf O O Hf O Hf O P O O Y P O P Y P O O O O O O O O O P O P O O O O", "tags": "11101010001001110000010010011111101100010101111100010010000101001011001012222211221111222121212211221211112221111112122212222121211121212221121111111111111111111111111111", "positions_angstrom": [[3.947, 4.014, 10.56], [2.1, 7.813, 11.991], [9.909, 2.028, 10.926], [10.174, 3.996, 5.244], [6.097, 1.255, 12.883], [6.128, 1.006, 5.722], [6.001, 2.02, 10.224], [4.032, 7.667, 8.346], [0.287, 7.834, 7.56], [8.171, 8.088, 7.91], [5.573, 10.281, 12.53], [9.475, 1.37, 5.636], [5.433, 10.312, 6.616], [3.049, 3.403, 9.277], [9.872, 8.509, 9.872], [0.608, 8.439, 12.198], [9.619, 8.668, 8.31], [2.504, 10.096, 6.878], [2.319, 4.42, 5.623], [2.261, 8.677, 6.076], [0.765, 8.012, 6.016], [7.018, 6.771, 10.081], [1.303, 0.606, 6.505], [10.314, 9.224, 5.405], [8.53, 7.728, 12.0], [5.412, 8.695, 6.299], [7.575, 3.194, 5.546], [4.607, 2.521, 10.808], [4.752, 9.053, 11.891], [4.867, 2.259, 12.403], [7.117, 7.012, 11.7], [8.635, 1.082, 11.132], [9.981, 4.39, 9.94], [4.936, 7.294, 7.041], [6.961, 5.859, 14.505], [0.397, 3.28, 10.688], [6.409, 2.52, 7.848], [6.594, 1.3, 8.91], [6.242, 6.45, 7.488], [1.482, 3.146, 9.446], [8.523, 5.543, 8.468], [9.704, 8.717, 11.471], [10.264, 0.127, 6.289], [7.988, 0.858, 9.634], [1.126, 3.631, 12.04], [3.312, 8.777, 12.575], [7.12, 5.821, 12.894], [5.748, 7.792, 12.061], [9.132, 2.937, 5.953], [0.816, 5.0, 5.876], [6.099, 10.469, 8.099], [2.342, 7.84, 10.35], [6.217, 2.586, 6.223], [9.75, 4.507, 8.342], [3.634, 1.881, 9.616], [9.269, 3.171, 7.557], [0.504, 5.069, 7.474], [4.152, 6.164, 6.165], [0.719, 6.55, 5.312], [4.45, 9.379, 10.318], [3.755, 4.588, 6.396], [8.096, 5.073, 15.414], [2.544, 9.824, 8.47], [3.454, 4.271, 7.959], [2.2, 6.394, 12.689], [7.463, 6.754, 8.481], [7.545, 1.596, 12.262], [9.171, 10.197, 11.718], [3.888, 0.28, 6.476], [4.923, 3.544, 5.897], [3.308, 8.69, 9.374], [9.679, 10.195, 7.752], [1.327, 0.697, 20.476], [2.758, 2.477, 22.736], [0.032, 2.469, 22.93], [4.162, 7.719, 23.226], [2.79, 0.72, 24.687], [8.042, 0.721, 24.687], [10.467, 4.357, 19.211], [6.232, 1.324, 14.546], [0.026, 5.966, 22.935], [8.036, 4.22, 24.701], [1.266, 2.682, 18.737], [5.76, 0.882, 17.07], [3.907, 0.638, 20.912], [4.924, 3.966, 17.21], [9.409, 4.216, 23.226], [2.786, 4.218, 24.696], [0.352, 0.714, 24.745], [6.654, 4.288, 20.963], [2.75, 5.963, 22.739], [4.028, 5.894, 19.241], [8.0, 5.964, 22.74], [7.778, 5.988, 20.556], [8.009, 2.48, 22.74], [0.033, 9.464, 22.927], [6.337, 2.372, 19.388], [3.871, 7.754, 21.121], [1.5, 2.468, 24.318], [8.039, 7.717, 24.691], [1.381, 4.214, 20.77], [5.598, 7.724, 24.756], [5.435, 7.278, 18.643], [10.407, 0.938, 18.987], [8.104, 9.489, 15.684], [9.195, 4.253, 20.99], [4.162, 4.22, 23.225], [6.751, 2.472, 24.323], [5.279, 9.468, 22.934], [6.734, 7.74, 20.23], [8.946, 0.782, 21.036], [2.82, 8.768, 16.491], [9.177, 7.696, 21.114], [3.902, 4.168, 21.098], [6.459, 10.358, 19.956], [0.348, 7.717, 24.751], [5.228, 4.161, 19.473], [5.602, 0.72, 24.748], [9.414, 7.715, 23.223], [5.595, 4.22, 24.754], [8.004, 9.422, 20.612], [4.168, 0.722, 23.222], [2.787, 7.717, 24.693], [6.746, 5.969, 24.326], [5.283, 2.472, 22.933], [7.908, 2.611, 20.646], [5.276, 5.972, 22.94], [2.709, 9.369, 20.68], [2.757, 9.467, 22.738], [2.59, 5.97, 20.629], [0.024, 7.672, 19.488], [9.224, 2.55, 19.113], [1.499, 9.464, 24.318], [4.044, 9.06, 18.82], [8.009, 9.467, 22.738], [2.442, 2.474, 20.549], [0.345, 4.216, 24.752], [9.419, 0.716, 23.22], [6.749, 9.469, 24.32], [1.359, 7.785, 20.943], [9.497, 9.49, 19.172], [1.495, 5.964, 24.322], [6.569, 5.62, 18.843], [5.062, 0.819, 19.035], [9.914, 4.596, 17.178], [2.837, 9.44, 17.774], [9.268, 2.869, 15.526], [10.273, 0.814, 14.424], [2.922, 2.555, 16.896], [4.61, 5.075, 16.168], [5.544, 9.556, 15.387], [6.885, 8.722, 15.878], [1.805, 4.634, 13.721], [10.47, 1.715, 15.544], [1.608, 9.128, 18.736], [3.844, 2.584, 19.065], [9.242, 6.113, 19.184], [10.457, 5.033, 14.761], [5.598, 5.037, 14.937], [10.442, 1.059, 16.978], [3.924, 1.119, 15.423], [1.244, 6.051, 19.035], [4.699, 6.449, 16.783], [9.496, 4.42, 15.735], [3.036, 0.476, 17.908], [5.328, 0.62, 15.617], [6.539, 8.335, 17.331], [1.247, 2.621, 15.524], [3.256, 4.604, 15.596], [6.795, 7.404, 15.011]]}, "structure_after_r2SCAN": {"cell_angstrom": [10.5, 10.5, 30.0], "elements": "O Si O O Si O O O O O O O Si Si O O Si Si O O Si O O O O O O Si Si O Si Si O Si Si Si O Si O O O Si Si O O O O O Si Si O O Si Si O O O O O O Si O O O O Si O O O O Si O O O O Hf O O Hf O O O O O O O Hf O O O O O O Hf O O O O Hf O O O Hf Hf O O Hf Hf O O O O O O O O Hf O Hf O Hf Hf O Hf O Hf O Hf O Hf Hf O Hf O O Hf O Hf Hf O O Hf O Hf O P O O Y P O P Y P O O O O O O O O O P O P O O O O", "tags": "11101010001001110000010010011111101100010101111100010010000101001011001012222211221111222121212211221211112221111112122212222121211121212221121111111111111111111111111111", "positions_angstrom": [[3.948, 4.118, 10.477], [2.122, 8.031, 11.986], [10.052, 1.886, 10.872], [10.174, 3.996, 5.244], [6.165, 1.471, 12.728], [6.128, 1.006, 5.722], [5.95, 1.988, 10.217], [4.032, 7.667, 8.346], [0.287, 7.834, 7.56], [8.171, 8.088, 7.91], [5.577, 10.533, 12.346], [9.475, 1.37, 5.636], [5.433, 10.312, 6.616], [3.025, 3.423, 9.255], [9.895, 8.542, 9.873], [0.637, 8.691, 12.184], [9.619, 8.668, 8.31], [2.504, 10.096, 6.878], [2.319, 4.42, 5.623], [2.261, 8.677, 6.076], [0.765, 8.012, 6.016], [6.989, 6.843, 10.048], [1.303, 0.606, 6.505], [10.314, 9.224, 5.405], [8.629, 7.654, 11.981], [5.412, 8.695, 6.299], [7.575, 3.194, 5.546], [4.606, 2.645, 10.785], [4.812, 9.223, 11.81], [4.955, 2.534, 12.377], [7.145, 7.119, 11.63], [8.67, 1.11, 11.088], [9.935, 4.312, 9.943], [4.936, 7.294, 7.041], [6.7, 5.932, 14.272], [0.429, 3.203, 10.58], [6.409, 2.52, 7.848], [6.594, 1.3, 8.91], [6.242, 6.45, 7.488], [1.454, 3.15, 9.299], [8.523, 5.543, 8.468], [9.7, 8.768, 11.459], [10.264, 0.127, 6.289], [8.01, 0.929, 9.602], [1.229, 3.611, 11.879], [3.383, 8.954, 12.532], [6.994, 5.854, 12.703], [5.886, 8.039, 12.05], [9.132, 2.937, 5.953], [0.816, 5.0, 5.876], [6.099, 10.469, 8.099], [2.361, 7.931, 10.366], [6.217, 2.586, 6.223], [9.75, 4.507, 8.342], [3.569, 1.919, 9.716], [9.269, 3.171, 7.557], [0.504, 5.069, 7.474], [4.152, 6.164, 6.165], [0.719, 6.55, 5.312], [4.504, 9.423, 10.234], [3.755, 4.588, 6.396], [7.739, 5.091, 15.233], [2.544, 9.824, 8.47], [3.454, 4.271, 7.959], [2.153, 6.62, 12.708], [7.463, 6.754, 8.481], [7.639, 1.803, 12.177], [8.956, 10.16, 11.692], [3.888, 0.28, 6.476], [4.923, 3.544, 5.897], [3.334, 8.715, 9.35], [9.679, 10.195, 7.752], [0.989, 0.78, 19.991], [2.399, 2.602, 22.242], [-0.326, 2.594, 22.436], [3.804, 7.844, 22.732], [2.432, 0.845, 24.193], [7.683, 0.846, 24.193], [10.14, 4.465, 18.742], [6.259, 1.462, 14.401], [-0.333, 6.091, 22.441], [7.677, 4.345, 24.208], [0.92, 2.777, 18.31], [5.54, 0.935, 16.778], [3.535, 0.778, 20.468], [4.673, 4.1, 16.821], [9.05, 4.341, 22.732], [2.428, 4.343, 24.202], [-0.007, 0.839, 24.252], [6.334, 4.408, 20.504], [2.391, 6.088, 22.245], [3.656, 5.986, 18.788], [7.641, 6.088, 22.246], [7.447, 6.109, 20.072], [7.65, 2.604, 22.246], [-0.326, 9.589, 22.433], [5.978, 2.486, 18.974], [3.53, 7.88, 20.614], [1.141, 2.593, 23.824], [7.68, 7.842, 24.197], [1.039, 4.341, 20.303], [5.239, 7.848, 24.262], [5.044, 7.432, 18.306], [10.064, 1.055, 18.5], [7.958, 9.489, 15.507], [8.859, 4.373, 20.509], [3.804, 4.345, 22.732], [6.392, 2.597, 23.829], [4.92, 9.593, 22.44], [6.388, 7.866, 19.853], [8.63, 0.907, 20.554], [2.579, 8.901, 15.995], [8.854, 7.812, 20.611], [3.552, 4.274, 20.627], [6.089, 10.497, 19.618], [-0.011, 7.842, 24.257], [4.898, 4.281, 19.03], [5.243, 0.845, 24.254], [9.055, 7.84, 22.729], [5.236, 4.345, 24.261], [7.666, 9.54, 20.129], [3.809, 0.847, 22.728], [2.428, 7.842, 24.199], [6.387, 6.094, 23.832], [4.925, 2.598, 22.439], [7.576, 2.725, 20.158], [4.917, 6.096, 22.446], [2.319, 9.502, 20.182], [2.398, 9.592, 22.244], [2.216, 6.098, 20.141], [-0.342, 7.796, 18.946], [8.869, 2.668, 18.614], [1.14, 9.589, 23.824], [3.677, 9.211, 18.375], [7.65, 9.592, 22.245], [2.098, 2.59, 20.065], [-0.014, 4.34, 24.258], [9.06, 0.841, 22.727], [6.39, 9.594, 23.826], [0.998, 7.928, 20.417], [9.137, 9.618, 18.676], [1.136, 6.089, 23.828], [6.198, 5.782, 18.431], [4.715, 0.934, 18.643], [9.751, 4.672, 16.715], [2.506, 9.575, 17.272], [8.986, 2.942, 15.115], [10.062, 0.943, 13.955], [2.694, 2.638, 16.403], [4.316, 5.229, 15.82], [5.42, 9.673, 15.032], [6.682, 8.8, 15.621], [1.531, 4.831, 13.498], [10.213, 1.828, 15.091], [1.252, 9.255, 18.189], [3.504, 2.701, 18.596], [8.889, 6.223, 18.669], [10.008, 5.134, 14.252], [5.273, 5.179, 14.582], [10.169, 1.151, 16.509], [3.838, 1.25, 15.008], [0.893, 6.174, 18.557], [4.388, 6.604, 16.42], [9.185, 4.493, 15.324], [2.702, 0.608, 17.423], [5.219, 0.733, 15.294], [6.224, 8.479, 17.06], [0.974, 2.76, 15.107], [2.946, 4.748, 15.304], [6.586, 7.463, 14.805]]}, "notes_on_the_results": {"note": "This is one small cell. Its step scatters from cell to cell by 0.6 to 1.2 V, depending on the layer, so only the mean of many is a prediction. A state's shares are as the DFT code divides it among the atoms, and another division would give other shares. In 26 of the 114 cells in the mean, cutting 3 bonds or fewer would part the two films. The other 88 have a mean shift of −0.44 ± 0.13 V."}, "run_times": ["melt and quench of 2 cells with the learned potential PET-MAD, 64 runs (170 atoms): 2,610 to 5,539 s each on 4 vCPUs (AMD EPYC, Intel Xeon).", "r²SCAN relaxation, 128 runs (170 atoms): 126 to 662 s each on 16 vCPUs (AMD EPYC, Intel Xeon).", "HSE06 single point, 3 runs (170 atoms): 481 to 887 s each on 16 vCPUs (AMD EPYC, Intel Xeon)."]}